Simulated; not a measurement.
{"formula": "La2Ru2Si", "space_group": "C2/c", "property": "plasma frequency and Fermi velocity", "method": {"name": "r²SCAN", "program": "The DFT code and BoltzTraP2 26.3.1", "known_error": "In our tests on 28 metals, its plasma frequencies missed the measured ones by 13% in the median and were mostly too high, most of all in the magnets Fe and FeSn, at 1.7 and 2.6 times the measured."}, "notes": ["BoltzTraP2 interpolated the bands from 16764 irreducible k-points. The sums over the Fermi surface are at 300 K, without spin–orbit coupling. The plasma frequency is Drude's, unscreened. All electrons are taken to have one mean free path λ, which isn't calculated. Correlations that make electrons heavier are left out."], "structure": {"cell": {"a": 10.092, "b": 5.995, "c": 7.612, "beta": 110.16}, "sites": [["La", "8f", 0.1508, 0.1446, 0.1556], ["Ru", "8f", 0.1256, 0.3522, 0.5295], ["Si", "4e", 0, 0.5753, 0.25]], "relaxed_in": "r²SCAN", "starting_structure": "a calculated one from the Alexandria database"}, "values": {"plasma_frequency_eV": 2.48, "rms_fermi_velocity_1e5_m_per_s": 2.9, "resistivity_times_mean_free_path_1e-16_ohm_m2": 25.5, "lowest_plasma_frequency_eV": 1.89, "highest_plasma_frequency_eV": 2.9, "resistivity_times_mean_free_path_along_best_axis_1e-16_ohm_m2": 19.8, "resistivity_times_mean_free_path_along_worst_axis_1e-16_ohm_m2": 37.0}, "ground_state": {"method": "r²SCAN", "program": "dft", "energy_above_hull_meV_per_atom": 82, "magnetic_order": "none"}, "notes_on_the_results": {"notes": ["The plasma frequency is 2.90 eV at 5° from [10−1], 2.54 at 12° from [101] and 1.89 along b, with a root mean square of 2.48. On their own k-mesh, these sums have 0.61 states per eV and atom at the Fermi level.", "The resistivity times λ is 19.8 × 10⁻¹⁶ Ω m² at 8° from [10−1], 24.8 at 9° from [101] and 37.0 along b, with a harmonic mean of 25.5."]}, "run_times": {"this_property": ["r²SCAN single point with band energies, 26 runs (10 atoms, 200 k-points): from 16 s (bands at 114 k-points) to 57 s (bands at 1,397 k-points) on 16 vCPUs (AMD EPYC), summing to 17 min.", "BoltzTraP2, band interpolation and Boltzmann transport, 4 runs (10 atoms): from 2 s (5 bands, 114 irreducible k-points) to 16 s (6 bands, 2,037 irreducible k-points) on 4 vCPUs (Intel Xeon), summing to 24 s.", "BoltzTraP2, band interpolation and Boltzmann transport, 2 runs (10 atoms, 6 bands): 63 s (5,612 irreducible k-points) and 15 min (16,764 irreducible k-points) on 32 vCPUs (AMD EPYC).", "Together these used 13 vCPU-hours."]}}